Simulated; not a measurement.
{"title": "On bare rutile TiO₂(110), one Ti atom takes 1 Me₂amd", "sort": "removal by an acid", "process": "A model of a step in thermal atomic layer etching. Materials and reagents are varied systematically, so this pair needn't be a known or workable etch.", "surface": "bare rutile TiO₂(110). The reacting atom is one of the top Ti atoms, chosen for its low coordination. It starts with 5 O as neighbours.", "notation": "Each energy is that of its equation's right side less the left, so it's negative where energy is released. What isn't in square brackets is a gas. Me₂amd is N,N'-dimethylacetamidinate.", "series": [{"series": "On oxides, a metal atom takes 1 Me₂amd", "what_changes": "the surface", "here": "bare rutile TiO₂(110)"}, {"series": "On the (110) face of a rutile dioxide, a metal atom takes 1 Me₂amd", "what_changes": "the compound", "here": "TiO₂"}, {"series": "On bare rutile TiO₂(110), one Ti atom takes 1 of an anionic ligand", "what_changes": "the ligand", "here": "Me₂amd"}, {"series": "On bare rutile TiO₂(110), one Ti atom takes one Me₂amd after another", "what_changes": "their number", "here": 1}], "method": {"slab": "The slab was cut from the bulk crystal, with 3 trilayers, of which the lowest is held. Its back has split water, which stands in for the crystal below. For this record DFT relaxed all but the 54 held atoms of the slab's 126 (Ti₃₆H₁₂O₇₈), in a periodic cell of 10.97 by 10.97 Å at 72° (1.15 nm²) that is 30 Å high.", "dft": "Plane-wave PAW DFT in our DFT code, with a cutoff of 570 eV (around which the plane waves fade out), the Γ point alone, Gaussian smearing of 0.02 eV and a dipole correction. Each gas is one molecule in a box, at the same cutoff. Structures were converged on r²SCAN+rVV10's own forces, to 0.03 eV/Å unless a doubt says otherwise, by our optimiser, in which a learned potential only chooses the next point. Each energy is then a single point with a search for lower electronic states, magnetic ones included. The values in HSE06-D3(BJ), rev-vdW-DF2, RPBE and ωB97M-V are such single points on r²SCAN+rVV10's structures, and not those methods' own minima or saddles. RPBE has no dispersion term, so can put a state that dispersion binds, as it does a large adsorbed molecule, far too high.", "search": "Each changed surface was searched with the potential PET-MAD-S 1.6, learned from r²SCAN without spin, with D3(BJ) added, in 432 relaxations from random starts, short hot dynamics, ligands placed anew, hops of anions and hops of protons. Only forms in which every ligand is whole and bonded to the reacting atom, and no other metal atom has moved by over 1.6 Å, were counted. Those counts include a deeper search, from new starts and with more moves of anions, for the surface with 1 Me₂amd on its Ti atom and 1 H on its O atoms. Molecules' shapes and spins were searched with the learned potential OrbMol-v2. DFT relaxed the lowest one or few of each, and its own lowest is given. A lower form may exist."}, "known_errors": ["This sort missed our check against whether acetylacetone etches oxide powders continuously, a little or not at all, which tests only an order. Over 9 cases, the energy of an atom's whole removal from one flat face in r²SCAN+rVV10 put 7 of 20 like pairs (35%) in the measured order, where the mark was 75% and chance gives 50%. So these energies alone don't tell which oxides an acid etches. No other acid was tested. Split afterwards, 4 of 6 pairs of one valence were right, but only 3 of the other 14. The likely reason is that these energies lack the entropy of the gas that is used up, and so favour a metal that takes more ligands.", "A search with twice the effort and another seed led DFT to a form of one of the changed surfaces over 0.1 eV lower in 11 of 46 repeated cases (by up to 1.33 eV). Those repeats were made without any deeper search. On halides, slabs with 1.5 to 2.1 times the atoms changed 12 cases' energies by 0.076 eV on average (2.1% of their mean size), and by at most 0.22. VASP, on the same structures and where it found the same total moments, changed 26 cases' energies by 0.035 eV on average (1.3% of their mean size), and by at most 0.18. A finer k-mesh changed 24 cases' energies by 0.007 eV on average (0.2% of their mean size), and by at most 0.08.", "With two or more ligands on the atom, one search alone can miss a far lower form. ", "Molecules and crystals passed our check of the changes between like cases, against measured or tabulated enthalpies, which include the vibrations that these energies lack. r²SCAN+rVV10's mean errors, with their shares of the enthalpies' mean size, were 0.17 eV (5%) for 19 sublimations of halides, 0.10 eV (9%) for 13 gaseous dimers and adducts, 0.31 eV (33%) for 9 gas reactions that each exchange two to four F for Cl (half of it from InF₃ alone) and 0.33 eV (35%) for 4 reactions that form gaseous acetylacetonates. In the first two groups its values mostly lie above the enthalpies. On r²SCAN+rVV10's structures the four shares were 4, 8, 50 and 52% in HSE06-D3(BJ); 11, 10, 39 and 46% in rev-vdW-DF2; 43, 42, 41 and 53% in RPBE; 4, 5, 35 and 24% in ωB97M-V.", "Energies are electronic ones, extrapolated to no smearing, with no zero-point, thermal or entropy terms and no spin–orbit coupling. They hold for this slab and coverage, and the slab's size wasn't varied for this case.", "These are differences between minima. No barrier was calculated, nor any decomposition of the ligands, and each gas is the one written molecule, though some would condense or form larger ones."], "doubts": ["Some of these results are doubtful; see the notes after them."], "values": [{"quantity": "energy to take up the last ligand from its acid", "definition": "[the starting surface] + H(Me₂amd) → [the surface with 1 Me₂amd on its Ti atom and 1 H on its O atoms]", "eV": {"r²SCAN+rVV10": -2.31, "HSE06-D3(BJ)": -2.39, "rev-vdW-DF2": -2.0, "RPBE": -0.31, "ωB97M-V": -2.4}, "agreement": "The 4 methods with dispersion agree on the sign, and span 0.40 eV, or 17% of r²SCAN+rVV10's value. RPBE, without dispersion, has the same sign as r²SCAN+rVV10."}], "states": {"about": "All of these are r²SCAN+rVV10's, unless a key names another method. An atom's number is its place in the cell, and a bonded neighbour is any atom within about 1.3 times the sum of the covalent radii. A slab's gap and edges are those of the whole thin slab at its k-points, surface states and underside included, so they aren't the material's own. The dipole is the whole cell's, and is positive where its positive end is on top. Numbers differ from state to state. Positions are those of the reacting atom, its ligands and their bonded neighbours, or of the atoms around a vacancy, with the vacuum along +z.", "each": [{"state": "the starting surface", "formula": "Ti₃₆H₁₂O₇₈", "bonded_neighbours_Å": {"Ti98": "O86 1.79, O110 1.94, O109 1.94, O119 1.94, O118 1.94"}, "bonds_that_tie_it_to_the_surface_Å": {"Ti98": [1.79, 1.94, 1.94, 1.94, 1.94]}, "bader_charges_e": {"Ti98": 2.33}, "gap_eV": {"r²SCAN+rVV10": 2.27, "HSE06-D3(BJ)": 3.43}, "band_edges_from_the_vacuum_eV": {"r²SCAN+rVV10": {"highest_filled": -7.53, "lowest_empty": -5.26}, "HSE06-D3(BJ)": {"highest_filled": -8.27, "lowest_empty": -4.84}}, "dipole_e_Å": -0.52, "positions_Å": "O86 2.40 1.74 12.84; Ti98 2.40 1.73 14.64; O109 0.49 1.84 14.97; O110 2.87 3.58 14.97; O118 1.93 -0.13 14.95; O119 4.31 1.62 14.95"}, {"state": "the surface with 1 Me₂amd on its Ti atom and 1 H on its O atoms", "formula": "Ti₃₆C₄H₂₂N₂O₇₈", "other_starts_relaxed_by_dft_lie_higher_by_eV": [0.06, 0.29], "bonded_neighbours_Å": {"Ti98": "O118 1.93, O109 1.93, O110 1.96, O119 1.97, O86 2.04, N127 2.07", "H142": "O121 0.96"}, "bonds_that_tie_it_to_the_surface_Å": {"Ti98": [1.93, 1.93, 1.96, 1.97, 2.04]}, "ligands'_bonds_to_metal_atoms_Å": ["Me₂amd: N127–Ti98 2.07, N131–Ti97 2.09"], "rise_from_its_starting_place_Å": 0.24, "bader_charges_e": {"Ti98": 2.34, "N127": -1.25, "N131": -1.26, "sum over the ligands": -0.39}, "gap_eV": {"r²SCAN+rVV10": 1.99, "HSE06-D3(BJ)": 2.89}, "band_edges_from_the_vacuum_eV": {"r²SCAN+rVV10": {"highest_filled": -5.87, "lowest_empty": -3.88}, "HSE06-D3(BJ)": {"highest_filled": -6.37, "lowest_empty": -3.48}}, "dipole_e_Å": 0.37, "positions_Å": "O86 2.42 1.76 12.84; Ti97 0.04 0.00 14.85; Ti98 2.38 1.72 14.88; O109 0.46 1.87 14.80; O110 2.90 3.61 14.94; O118 1.95 -0.15 14.74; O119 4.35 1.62 14.92; O121 -1.86 2.57 16.12; N127 2.21 1.44 16.92; C128 3.24 2.11 17.72; C129 1.40 0.58 17.53; C130 1.72 0.13 18.93; N131 0.32 0.08 16.92; C132 -0.58 -0.77 17.70; H133 2.89 2.33 18.73; H134 4.15 1.51 17.76; H135 3.47 3.07 17.25; H136 1.43 -0.91 19.06; H137 2.79 0.20 19.12; H138 1.20 0.72 19.68; H139 -0.69 -0.41 18.73; H140 -0.23 -1.81 17.72; H141 -1.56 -0.76 17.24; H142 -1.39 2.00 16.74"}, {"state": "H(Me₂amd)", "formula": "C₄H₁₀N₂", "other_starts_relaxed_by_dft_lie_higher_by_eV": [0.05], "bonded_neighbours_Å": {"H1": "N2 1.00"}, "bader_charges_e": {"H1": 0.39, "N6": -1.24}}]}, "notes_on_the_results": {"doubts": ["Binding on this face swings with the number of layers. On the bare slab, split water is bound about 0.1 eV (8%) more strongly than the mean for six and seven layers, and NH₃ within 2% of it. The slab's highest filled level lies in its lower half, about 0.3 eV inside the upper half's gap."]}, "run_times": ["r²SCAN+rVV10 relaxation in our DFT code, with the learned potential PET-MAD choosing the steps, 4 runs (126 to 142 atoms): 57 to 168 s each on 16 vCPUs (AMD EPYC, Intel Xeon).", "r²SCAN+rVV10 single point in our DFT code, with a search for lower electronic states, 4 runs (126 to 142 atoms): 87 to 448 s each on 16 vCPUs (AMD EPYC, Intel Xeon).", "search for low forms with the learned potential PET-MAD and D3(BJ), 4 runs (129 to 142 atoms): 2,097 to 6,318 s each on 16 vCPUs (AMD EPYC).", "search for low forms with the learned potential PET-MAD and D3(BJ) (126 atoms): 2,694 s on 32 vCPUs (AMD EPYC).", "rev-vdW-DF2 single point in our DFT code, with a search for lower electronic states, 2 runs (126 to 142 atoms): 41 to 58 s each on 16 vCPUs (AMD EPYC).", "RPBE single point in our DFT code, with a search for lower electronic states, 2 runs (126 to 142 atoms): 26 to 77 s each on 16 vCPUs (AMD EPYC, Intel Xeon).", "HSE06-D3(BJ) single point in our DFT code, with a search for lower electronic states (126 atoms): 19 s on one H200.", "ωB97M-V single point in our DFT code, with a search for lower electronic states, 2 runs (126 to 142 atoms): 35 to 41 s each on one H100.", "HSE06-D3(BJ) single point in our DFT code, with a search for lower electronic states (142 atoms): 21 s on one H100.", "search for a molecule's low forms with the learned potential OrbMol-v2 (16 atoms): 80 s on 8 vCPUs (AMD EPYC).", "r²SCAN+rVV10 relaxation of a molecule in our DFT code, with the learned potential OrbMol-v2 choosing the steps, 2 runs (16 atoms): 28 to 30 s each on 16 vCPUs (AMD EPYC).", "r²SCAN+rVV10 single point of a molecule in our DFT code, with a search for lower electronic states, 2 runs (16 atoms): 45 to 47 s each on 8 vCPUs (AMD EPYC).", "rev-vdW-DF2 single point of a molecule in our DFT code, with a search for lower electronic states (16 atoms): 47 s on 8 vCPUs (AMD EPYC).", "RPBE single point of a molecule in our DFT code, with a search for lower electronic states (16 atoms): 29 s on 8 vCPUs (AMD EPYC).", "HSE06-D3(BJ) single point of a molecule in our DFT code, with a search for lower electronic states (16 atoms): 27 s on 16 vCPUs (AMD EPYC).", "ωB97M-V single point of a molecule in our DFT code, with a search for lower electronic states (16 atoms): 129 s on 16 vCPUs (AMD EPYC)."]}